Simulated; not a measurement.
{"formula": "MnAu5Zn4", "space_group": "P4/mmm", "property": "magnetic ground state among collinear orders", "method": {"name": "r²SCAN", "program": "dft", "known_error": "On metals of V to Ni other than oxides and halides in our tests, it told rightly whether a magnet has a net moment or is an antiferromagnet in 82 of 96, made strong magnets' net moments 14% too large on average, and gave moments to 13 of 22 that have no magnetic order. Its competing phases and elements may have used any of our builds. Put on one zero, their energies agreed within 0.13 meV per atom in nine of ten, but about one magnetic run in fifty ended in another state."}, "notes": ["The moments are spins alone, and a site's is that within a sphere whose radius is about 0.4 of its atom's shortest bond.", "A label such as Au2 counts that element's sites, in the structure's order.", "The values with spin–orbit coupling rest on a further run, with no atom moved and the spins started along c. All the others leave it out.", "Moments that are too large can reverse the polarisation's sign, as they do in iron.", "In our tests r²SCAN made most magnetic metals' net moments too large, a few by over half. A weak moment can be several times too large, and even a large one may not be real."], "caution": "Some of these results are doubtful; see the notes after them.", "values": {"magnetic_order": "ferromagnetic", "kind_of_order_is_decided_in_this_method": false, "net_moment_μB_per_formula_unit": 4.32, "magnetisation_T": 0.32, "site_moments_μB": {"Mn": 4.2, "Au2": 0.04}, "spin_polarisation_at_fermi_level_percent": -12, "with_spin_orbit": {"sizes_of_spin_moments_μB": {"Mn": 4.2}, "net_spin_moment_μB_per_formula_unit": 4.38}, "without_it_on_the_same_k_points": {"sizes_of_spin_moments_μB": {"Mn": 4.21}, "net_spin_moment_μB_per_formula_unit": 4.39}, "list_of_orders": [{"order": "spins opposed in none of the Mn–Mn pairs at 3.15 Å, none at 4.46 Å and all at 15.90 Å", "energy_meV_per_magnetic_atom": -13.9}, {"order": "parallel spins", "energy_meV_per_magnetic_atom": 0}, {"order": "spins opposed in half of the Mn–Mn pairs at 3.15 Å, half at 4.46 Å and none at 15.90 Å", "energy_meV_per_magnetic_atom": 21}, {"order": "spins opposed in half of the Mn–Mn pairs at 3.15 Å, all at 4.46 Å and none at 15.90 Å", "energy_meV_per_magnetic_atom": 40}, {"order": "spins opposed in all of the Mn–Mn pairs at 3.15 Å, none at 4.46 Å and none at 15.90 Å", "energy_meV_per_magnetic_atom": 50}]}, "structure": {"cell": {"a": 3.152, "c": 15.901}, "sites": [["Mn", "1a", 0, 0, 0], ["Au", "1d", 0.5, 0.5, 0.5], ["Au", "2h", 0.5, 0.5, 0.105], ["Au", "2h", 0.5, 0.5, 0.3023], ["Zn", "2g", 0, 0, 0.2028], ["Zn", "2g", 0, 0, 0.4009]], "relaxed_in": "r²SCAN", "starting_structure": "a calculated one from the Alexandria database"}, "ground_state": {"method": "r²SCAN", "program": "dft", "energy_above_hull_meV_per_atom": 11}, "notes_on_the_results": {"notes": ["By their coarse meshes of k-points, the list's energies can be several meV off.", "The polarisation is averaged over about 0.1 eV, and is negative since it favours the minority spin.", "The magnetic order is undecided, since the lowest states are too close to rank with confidence. One of them has opposed spins and no net moment, and the values are for another.", "This is the lowest state found from seven collinear starts. The list's distances and energies, per Mn, are from rougher runs with fewer k-points, on the structure relaxed from parallel spins. With the two compared states relaxed and with the full k-points, the best other state lies 1.4 meV per Mn higher. The list leaves out further states, from +43 up."]}}